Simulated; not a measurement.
{"formula": "Cu2MnTiS4", "space_group": "I-42m", "property": "altermagnetism and spin splitting", "method": {"name": "r²SCAN", "program": "dft", "known_error": "Its classing of a given order agreed with a second analysis for all 137 antiferromagnets in our tests, so it is as sure as the calculated order and structure."}, "notes": ["The remaining notes are on the crystal's structure and ground state.", "r²SCAN can choose the wrong magnetic order, or give one to a crystal that really has none."], "caution": "The crystal's structure or ground state is in some doubt; see the notes after the results.", "structure": {"cell": {"a": 5.406, "c": 10.54}, "sites": [["Cu", "4d", 0, 0.5, 0.25], ["Mn", "2a", 0, 0, 0], ["Ti", "2b", 0, 0, 0.5], ["S", "8i", 0.2414, 0.2414, 0.3708]], "relaxed_in": "r²SCAN", "starting_structure": "a calculated one from the Alexandria database"}, "values": {"is_altermagnet": false, "largest_spin_moment_within_a_sphere_μB": 4.12}, "ground_state": {"method": "r²SCAN", "program": "dft", "energy_above_hull_meV_per_atom": 36, "magnetic_order": "antiferromagnetic"}, "notes_on_the_results": {"notes": ["In the calculated order, spins are opposed in all of the Mn–Mn pairs at 5.41 Å and in half at 6.51 Å. The real crystal's pattern can be another.", "It isn't an altermagnet, since a translation takes one spin's atoms to the other's, which makes the two spins' bands the same at every k-point. None of the orders that were searched is one.", "The remaining notes are on the crystal's structure and ground state.", "Without a U, the gap in r²SCAN of a compound with moments on an open d shell can be several times too narrow."]}}